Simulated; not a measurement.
{"formula": "Ta3Nb3Rh2", "space_group": "R32", "property": "orbital make-up of the electronic states", "method": {"name": "r²SCAN, with Löwdin's projections of the states", "program": "our DFT code", "known_error": "In our tests on 61 crystals, our DFT code and VASP agreed within 0.05 eV on a centre and 1 point on a share nine times in ten, but another choice of orbitals often changes a share by 10 to 60% of itself, and typically moves a centre by 0.1 eV, or by 0.3 for an early metal's d and 0.7 for a metal's p."}, "notes": ["Our DFT code projects the states on free atoms' orbitals, made orthogonal by Löwdin's method, and our own script averages over energy, so counts and shares are approximate.", "A shell's centre is the mean energy of the middle 80% of its filled states, over all its element's atoms, and its marks are the means around their 10% and 90% points. Its count includes its share of the bonds, so a formally empty shell has one too.", "Energies are from the Fermi level, and states are counted down to −12 eV, or −17 for Ta 5d and Nb 4d. A shell may have gaps between its marks, so its centre is a mean and needn't be a level. Weight in a distant band can pull a mark far out, and the centre too.", "Densities of states are of both spins, and are converged to about 5%, except beside narrow peaks and in dips. Those at the Fermi level are averaged over about 0.1 eV, so beside a steep edge they take in its tail.", "The rest of the states lies in shells that aren't named, such as most elements' outer s, or in no orbital, as between the atoms. Most metals' empty p shells aren't projected on, so their neighbours' counts and shares take in part of that weight.", "These states are calculated without spin–orbit coupling, which would split Ta 5d."], "values": {"filled_shells": {"Ta 5d": {"electrons_per_atom": 3.9, "centre_eV": -2.38, "lower_mark_eV": -4.5, "upper_mark_eV": -0.7}, "Nb 4d": {"electrons_per_atom": 4.2, "centre_eV": -2.35, "lower_mark_eV": -4.6, "upper_mark_eV": -0.7}, "Rh 4d": {"electrons_per_atom": 8.1, "centre_eV": -3.33, "lower_mark_eV": -4.6, "upper_mark_eV": -1.5}}, "states_at_the_fermi_level_per_eV_per_atom": 0.45, "mean_states_per_eV_per_atom_in_ranges_from_the_fermi_level": {"−1.5 to 0 eV": 0.89, "−0.3 to 0 eV": 0.48, "0 to 0.3 eV": 0.67, "0 to 1.5 eV": 0.93}, "shares_at_the_fermi_level_percent": {"Nb 4d": 41, "Ta 5d": 31, "Rh 4d": 19, "the rest": 9}, "states_at_the_fermi_level_per_eV_per_atom_of_its_element": {"Ta 5d": 0.37, "Nb 4d": 0.49, "Rh 4d": 0.33}}, "structure": {"cell": {"a": 7.274, "c": 8.911}, "sites": [["Ta", "9d", 0.7505, 0, 0], ["Nb", "9e", 0.2504, 0, 0.5], ["Rh", "6c", 0, 0, 0.2482]], "relaxed_in": "r²SCAN", "starting_structure": "a calculated one from the Open Quantum Materials Database"}, "ground_state": {"method": "r²SCAN", "program": "our DFT code", "energy_above_hull_meV_per_atom": 1, "magnetic_order": "none"}, "notes_on_the_results": {"notes": ["Within 1.5 eV of the Fermi level the density of states, per eV and atom and averaged over about 0.1 eV, is highest (1.58) at +0.40 eV. It stays above half of that from +0.23 to +1.13 eV. Within 1.5 eV of the Fermi level it is lowest (0.44) at −0.05 eV."]}, "run_times": {"this_property": ["Our DFT code, r²SCAN single point with density of states (8 atoms, 7×7×7 k-mesh, 13×13×13 k-mesh for the density of states): 29 s on 16 vCPUs (AMD EPYC)."]}}